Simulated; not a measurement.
{"formula": "Rb2Cu2VTe4", "space_group": "C222", "property": "electric field gradients and quadrupole couplings", "method": {"name": "r²SCAN+rVV10", "program": "dft", "known_error": "In our tests on 74 crystals, none a known magnet or with a U, 83 quadrupole couplings lay typically 10% from the measured ones, but small ones can be far off, and in four salts with nearly degenerate d orbitals Fe's Mössbauer splittings were mostly 1.6 to 3 times too large."}, "notes": ["The gradients are for atoms at rest. Vzz is the tensor's principal value of largest size. A coupling is the size of eQVzz/h, for the isotope's tabulated quadrupole moment Q (Stone, IAEA, INDC(NDS)-0833, 2021). A site's number counts its element's sites in the structure's order.", "Spin–orbit coupling is left out, which can move the gradients at and beside Te. In our tests it moved some heavy elements' by next to nothing, and Bi's in Bi₂Se₃ by over half.", "The gradients are those of the magnetic state, whose order, uneven filling of the orbitals or slight distortion can give a site a gradient or an asymmetry that the structure's symmetry forbids. Where it makes a site's atoms differ, the largest is given. An NQR line leaves out the hyperfine field of that order, which would split it.", "The remaining notes are on the crystal's structure and ground state.", "r²SCAN+rVV10 can give a metal moments that are too large, or that the real one lacks, and can choose the wrong order."], "caution": "Some of these results are doubtful; see the notes after them.", "structure": {"cell": {"a": 6.123, "b": 14.312, "c": 6.124}, "sites": [["Rb", "4k", 0.25, 0.25, 0.252], ["Cu", "2a", 0, 0, 0], ["Cu", "2c", 0.5, 0, 0.5], ["V", "2b", 0, 0.5, 0], ["Te", "8l", 0.2481, 0.3998, 0.7524]], "relaxed_in": "r²SCAN+rVV10", "starting_structure": "a guess, made by putting other elements into another crystal's structure, and relaxing or resizing it with learned potentials"}, "values": {"sites": {"Rb": {"Vzz_1e21_V_per_m2": -1.67, "asymmetry": 0.21, "isotope": "87Rb", "quadrupole_coupling_size_MHz": 5.41, "highest_NQR_line_MHz": 2.72}, "Cu1": {"Vzz_1e21_V_per_m2": -1.98, "asymmetry": 0.81, "Vzz_axis": "along a", "isotope": "63Cu", "quadrupole_coupling_size_MHz": 10.5, "highest_NQR_line_MHz": 5.81}, "Cu2": {"Vzz_1e21_V_per_m2": -1.97, "asymmetry": 0.87, "Vzz_axis": "along c", "isotope": "63Cu", "quadrupole_coupling_size_MHz": 10.5, "highest_NQR_line_MHz": 5.86}, "V": {"Vzz_1e21_V_per_m2": 1.55, "asymmetry": 0.3, "isotope": "51V", "quadrupole_coupling_size_MHz": 1.95, "highest_NQR_line_MHz": 0.414}, "Te": {"Vzz_1e21_V_per_m2": 10.5, "asymmetry": 0.5}}}, "ground_state": {"method": "r²SCAN+rVV10", "program": "dft", "energy_above_hull_meV_per_atom": 0, "magnetic_order": "ferromagnetic", "kind_of_order_is_decided_in_this_method": false}, "notes_on_the_results": {"notes": ["By Löwdin's projections, Cu1's d orbitals hold 9.80 electrons, and dxy + dx²−y² − (dxz + dyz)/2 − dz² is −0.01, with z along the axis of Vzz; Cu2's d orbitals hold 9.80 electrons, and dxy + dx²−y² − (dxz + dyz)/2 − dz² is −0.01, with z along the axis of Vzz. These counts move charge from anions to cations, so they compare only between sites with like neighbours, and to about 0.03 electron. A positive imbalance makes Vzz more positive, but uneven p orbitals, which aren't counted, often outweigh it.", "At Rb, V and Te, a coarser mesh of k-points may change the gradient by up to a quarter, or by 0.04 × 10²¹ V/m² where it is small.", "Where the asymmetry is near 1, Vzz's sign and axis say little.", "The remaining notes are on the crystal's structure and ground state.", "The magnetic order is undecided, since the lowest states are too close to rank with confidence."]}, "run_times": {"this_property": ["r²SCAN+rVV10 single point with electric field gradients, 2 runs (9 atoms, spin-polarised): 3.2 min (864 k-points) and 4.8 min (1,512 k-points) on 16 vCPUs (Intel Xeon).", "r²SCAN+rVV10 single point (9 atoms, 320 k-points, spin-polarised): 1.9 min on 16 vCPUs (Intel Xeon).", "Together these used 2.6 vCPU-hours."]}}